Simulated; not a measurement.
{"material": "amorphous Sb₄₉Ge₁₇Te₃₄", "family": "selector and phase-change alloys", "design": {"base": "Sb", "second": "Te", "second_percent": 34, "third": "Ge", "third_percent": 17, "fourth": null, "fourth_percent": 0}, "nominal_atomic_percent": {"Ge": 17.0, "Sb": 49.0, "Te": 34.0}, "method": "One cell of this glass, which learned potentials quenched from the melt and DFT then relaxed. One cell's values scatter about the glass's. The melts were cooled under a load, which was chosen to bring six trial glasses near their measured densities. So fast a quench leaves more disorder than a real glass has, and the composition may really crystallise or unmix. VASP then calculated the cells in r²SCAN+rVV10 at one k-point, without spin. A cell counts as relaxed if no force is over 0.15 eV/Å. A learned potential proposes how the ions follow a strain or a field, and directions in which it slides are pinned. That can leave one cell's modulus a fifth too high. The moduli are Voigt's averages, an upper bound. Neighbours are counted within 0.4 Å of the sum of their covalent radii but not across four-membered rings, and their means are over the atoms. The mean bond length averages each kind of bond's median. The formation energy is from the elements' crystals and molecules, whose runs had their own cutoff and k-meshes, with no correction. The electrons' responses are plain r²SCAN's. The spectrum is of independent electrons on a finer mesh, with the empty bands raised by HSE06's shift. Tauc's line is fitted where α is 100,000 to 400,000 per cm. The index is at 1550 nm, from that spectrum alone. The index leaves out the defects' absorption, below the Tauc gap or under 0.25 eV in r²SCAN. A nearly gapless cell's index can be a fifth from the others'.", "check_against_measurements": {"summary": "Against measurements on chalcogenide films and glasses, this method's mean error, and its root-mean-square error in a change, were: density 3% low and 4% (32 cases, and 1 with no value); Young's modulus 14% low and 20% (32 cases); index 7% high and 11% (18 cases); dielectric constant κ 4% high and 24% (8 cases, and 2 with no value); Tauc gap 22% low and 29% (27 cases). Over amorphous materials of all sorts, they were 1% high and 2% for 50 bond lengths, and 1% high and 13% for 53 coordination numbers. Between like materials the Tauc gap did no better than predicting no change. There were too few cases to judge dielectric constant κ. No formation energy or thermal conductivity was compared.", "properties": {"density": {"bar": "met", "least_change_taken_as_resolved": "10%"}, "Young's modulus": {"bar": "missed, with an error in a change of 20%, against a bar of 13% and 44% for predicting no change", "least_change_taken_as_resolved": "22%"}, "refractive index": {"bar": "missed, with an error in a change of 11%, against a bar of 3.5% and 22% for predicting no change", "least_change_taken_as_resolved": "13%"}, "mean bond length": {"bar": "missed, with an error in a change of 2.7% among films, against a bar of 2% and 22% for predicting no change", "least_change_taken_as_resolved": "4%"}, "mean coordination number": {"bar": "missed, with an error in a change of 13% (15% among films), against a bar of 10% and 69% for predicting no change", "least_change_taken_as_resolved": "17%"}}, "failed": {"Tauc gap, between like materials": "an error in a change of 29%, against a bar of 9% and 24% for predicting no change"}}, "atoms_in_the_cell": {"Ge": 17, "Sb": 50, "Te": 35}, "density_g_per_cm3": 5.985, "youngs_modulus_gpa": 30.1, "mean_coordination": 2.882, "mean_bond_length_angstrom": 2.816, "formation_energy_ev_per_atom": 0.076, "bulk_modulus_gpa": 21.874, "shear_modulus_gpa": 11.844, "failures": [], "structure_from_the_learned_potential": {"cubic_cell_side_angstrom": 14.751, "positions_angstrom": {"Ge": [[14.244, 10.312, 7.189], [7.21, 10.014, 11.339], [3.087, 1.357, 6.596], [2.164, 0.372, 4.528], [4.012, 3.693, 6.461], [1.245, 1.701, 8.185], [3.707, 1.45, 14.497], [0.404, 12.652, 7.235], [3.251, 4.963, 8.442], [0.17, 13.822, 5.088], [4.143, 11.525, 14.556], [7.571, 9.725, 0.225], [11.908, 6.995, 14.253], [2.784, 12.152, 6.924], [14.005, 5.672, 13.649], [5.437, 12.889, 12.785], [10.132, 7.952, 12.653]], "Sb": [[11.534, 12.159, 0.405], [6.663, 4.773, 10.603], [0.78, 9.705, 9.847], [10.911, 11.663, 4.643], [5.587, 11.831, 10.302], [8.014, 6.471, 14.076], [0.201, 7.422, 2.794], [0.48, 9.501, 13.937], [3.055, 11.232, 4.404], [4.079, 14.129, 8.126], [8.218, 0.563, 11.591], [7.336, 4.297, 3.533], [9.115, 5.187, 8.907], [10.783, 13.907, 11.156], [6.344, 7.242, 7.231], [12.938, 6.741, 6.505], [9.133, 2.973, 12.888], [3.107, 6.442, 14.638], [7.667, 7.098, 3.972], [10.447, 7.56, 3.35], [1.47, 13.704, 12.143], [13.107, 3.396, 12.541], [10.947, 5.803, 11.087], [2.79, 4.926, 4.409], [12.073, 4.132, 7.575], [3.297, 9.958, 8.348], [5.86, 1.392, 4.679], [12.77, 7.749, 9.763], [10.078, 1.443, 0.421], [14.311, 0.78, 0.917], [11.387, 13.776, 2.808], [12.115, 1.127, 9.395], [9.309, 1.37, 6.289], [11.94, 14.606, 13.705], [13.33, 11.639, 10.365], [4.775, 6.799, 9.634], [0.472, 11.944, 3.23], [4.123, 13.74, 3.365], [11.828, 10.206, 8.367], [1.925, 8.622, 6.181], [2.119, 3.272, 10.17], [0.115, 14.312, 9.366], [7.747, 13.657, 13.957], [6.68, 3.705, 6.305], [11.486, 14.335, 6.972], [6.668, 14.598, 6.959], [12.968, 0.829, 4.814], [8.618, 10.637, 7.471], [6.883, 3.652, 14.621], [8.424, 0.399, 3.636]], "Te": [[0.766, 1.944, 13.326], [14.484, 2.961, 6.429], [2.694, 13.606, 0.886], [10.542, 3.627, 5.131], [10.256, 5.461, 0.914], [6.397, 7.488, 1.503], [14.278, 12.196, 14.3], [2.424, 10.879, 11.937], [4.668, 4.16, 2.457], [7.635, 12.746, 4.995], [10.339, 7.906, 6.248], [13.471, 10.099, 4.564], [4.549, 4.031, 13.076], [0.718, 5.145, 1.073], [5.59, 2.531, 9.337], [1.132, 6.398, 7.738], [6.138, 11.557, 1.539], [5.98, 10.003, 6.499], [14.22, 4.474, 10.117], [5.804, 8.6, 13.024], [6.178, 0.911, 0.766], [1.383, 6.657, 12.324], [12.953, 8.76, 1.192], [4.092, 0.276, 12.019], [9.407, 10.178, 2.727], [12.569, 9.461, 12.074], [12.423, 2.903, 1.209], [13.114, 5.487, 3.959], [9.095, 11.18, 12.782], [1.367, 2.187, 2.867], [8.442, 8.555, 9.514], [4.307, 7.287, 5.039], [9.388, 2.389, 9.221], [2.493, 9.134, 1.212], [8.116, 12.786, 9.286]]}}, "structure_relaxed_by_dft": {"cubic_cell_side_angstrom": 14.844, "positions_angstrom": {"Ge": [[14.287, 10.369, 7.355], [7.077, 10.152, 11.419], [3.044, 1.413, 6.652], [2.128, 0.408, 4.594], [4.074, 3.707, 6.568], [1.226, 1.74, 8.277], [3.714, 1.379, 14.717], [0.375, 12.733, 7.382], [3.286, 5.024, 8.519], [0.156, 13.936, 5.236], [4.132, 11.433, 14.705], [7.509, 9.846, 0.258], [12.101, 7.15, 14.104], [2.76, 12.233, 7.031], [14.163, 5.682, 13.764], [5.443, 12.902, 12.936], [9.804, 8.125, 12.29]], "Sb": [[11.66, 12.219, 0.282], [6.814, 4.734, 10.624], [0.902, 9.575, 9.976], [11.075, 11.606, 4.537], [5.533, 11.993, 10.344], [8.07, 6.468, 13.891], [0.371, 7.293, 2.829], [0.527, 9.467, 14.101], [3.08, 11.38, 4.483], [4.078, 14.283, 8.144], [8.187, 0.495, 11.785], [7.355, 4.429, 3.585], [9.26, 5.217, 8.896], [10.736, 13.99, 11.212], [6.533, 7.291, 7.504], [13.001, 6.808, 6.49], [9.195, 2.888, 12.996], [3.243, 6.357, 14.79], [7.603, 7.276, 3.895], [10.422, 7.52, 3.383], [1.466, 13.798, 12.143], [13.246, 3.454, 12.573], [11.004, 5.866, 11.161], [2.859, 4.999, 4.511], [12.176, 4.203, 7.574], [3.303, 9.97, 8.388], [5.939, 1.452, 4.624], [12.822, 7.853, 9.968], [10.224, 1.389, 0.467], [14.421, 0.88, 0.913], [11.493, 13.795, 2.726], [12.058, 1.146, 9.43], [9.296, 1.422, 6.361], [12.052, 14.713, 13.711], [13.588, 11.563, 10.494], [4.87, 6.765, 9.787], [0.48, 12.079, 3.351], [4.086, 13.9, 3.378], [11.848, 10.3, 8.585], [1.977, 8.657, 6.18], [2.155, 3.32, 10.245], [0.059, 14.468, 9.462], [7.81, 13.62, 14.091], [6.747, 3.736, 6.34], [11.455, 14.427, 6.993], [6.647, 14.648, 6.91], [13.007, 0.8, 4.831], [8.745, 11.044, 7.253], [6.927, 3.649, 14.691], [8.429, 0.435, 3.68]], "Te": [[0.802, 2.045, 13.401], [14.553, 2.968, 6.474], [2.646, 13.714, 0.91], [10.574, 3.69, 5.208], [10.29, 5.674, 0.668], [6.505, 7.506, 1.307], [14.41, 12.182, 14.403], [2.537, 11.057, 11.879], [4.696, 4.336, 2.467], [7.568, 12.778, 4.918], [10.373, 7.912, 6.26], [13.625, 10.164, 4.661], [4.602, 4.054, 13.133], [0.78, 5.055, 1.085], [5.687, 2.452, 9.373], [1.164, 6.393, 7.692], [6.041, 11.538, 1.726], [6.14, 10.036, 6.746], [14.416, 4.62, 10.215], [5.591, 8.986, 13.252], [6.249, 0.91, 0.737], [1.47, 6.618, 12.477], [13.244, 8.671, 1.211], [4.098, 0.271, 12.19], [9.759, 10.171, 2.498], [12.626, 9.572, 12.307], [12.508, 3.02, 1.141], [13.254, 5.489, 3.992], [9.143, 11.225, 12.627], [1.237, 2.243, 2.979], [8.338, 8.439, 9.877], [4.354, 7.367, 5.147], [9.427, 2.427, 9.412], [2.59, 9.047, 1.271], [8.113, 12.926, 9.213]]}}, "run_times": ["melt and quench on a learned NEP in LAMMPS, and an anneal on PET-MAD-S 1.6, 6 runs (98 to 102 atoms): 946 to 1,242 s each on 4 vCPUs (AMD EPYC, Intel Xeon).", "r²SCAN+rVV10 relaxation in VASP, 5 runs (98 to 102 atoms): 443 to 1,384 s each on 16 vCPUs (AMD EPYC, Intel Xeon).", "a step, with no result, 3 runs: 61 to 9,160 s each on 16 vCPUs (AMD EPYC).", "r²SCAN+rVV10 elastic constants in VASP, 5 runs (98 to 102 atoms): 758 to 2,387 s each on 16 vCPUs (AMD EPYC, Intel Xeon).", "HSE06 levels in VASP, 3 runs (98 to 102 atoms): 166 to 209 s each on 16 vCPUs (AMD EPYC, Intel Xeon).", "r²SCAN optical spectrum in VASP, 3 runs (98 to 102 atoms): 492 to 735 s each on 16 vCPUs (AMD EPYC, Intel Xeon)."]}